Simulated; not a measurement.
{"formula": "LiSrPO4", "space_group": "P6_1", "property": "relaxed structure and formation energy", "method": {"name": "r²SCAN", "program": "dft", "known_error": "On oxides and halides in our tests, it missed measured formation enthalpies by 0.07 eV per atom and volumes by 1% on average. Its competing phases and elements may have used any of our builds. Put on one zero, their energies agreed within 0.13 meV per atom in nine of ten, but about one magnetic run in fifty ended in another state."}, "notes": ["A learned potential took the relaxation's first steps, and DFT finished it. No distortion of lower symmetry was looked for, except any that an order of spins or orbitals brings, so the crystal may be unstable against one.", "The hull is built from a list of measured and predicted phases of these elements, in the same method. Most of those were relaxed by a learned potential and then loosely by DFT, which in a few left the potential's cell as it was.", "A label such as O1 counts that element's sites, in the structure's order.", "The formation energy is relative to bcc Li, fcc Sr (ferromagnetic in r²SCAN, unlike the real metal; the moments lower that metal by about 8 meV per Sr atom), black P (measured enthalpies usually start from red P or else from white P, which lies higher) and O₂ molecules.", "The gap in r²SCAN is typically 20 to 30% too narrow, by our tests."], "structure": {"cell": {"a": 4.99, "c": 24.661}, "sites": [["Li", "6a", 0.2802, 0.6108, 0], ["Sr", "6a", 0.0013, 0.0116, 0.3905], ["P", "6a", 0.2918, 0.6801, 0.8005], ["O", "6a", 0.0269, 0.3389, 0.3055], ["O", "6a", 0.0949, 0.6003, 0.1776], ["O", "6a", 0.1032, 0.7499, 0.4742], ["O", "6a", 0.1911, 0.6155, 0.0771]], "relaxed_in": "r²SCAN", "before_relaxation": {"source": "a calculated one from the Materials Cloud three-dimensional crystals database, as copied in the data set Massive Atomic Diversity", "space_group": "P6_1", "cell": {"a": 4.987, "c": 24.539}, "sites": [["Li", "6a", 0.2779, 0.6102, 0], ["Sr", "6a", 0.0018, 0.0108, 0.3907], ["P", "6a", 0.2923, 0.6839, 0.801], ["O", "6a", 0.028, 0.3326, 0.3058], ["O", "6a", 0.0922, 0.5981, 0.1791], ["O", "6a", 0.106, 0.7533, 0.4744], ["O", "6a", 0.1832, 0.6124, 0.0773]]}}, "values": {"formation_energy_eV_per_atom": -2.93, "energy_above_hull_meV_per_atom": 13, "cohesive_energy_eV_per_atom": 5.52, "band_gap_eV": 5.92, "gap_is_direct": false, "least_direct_gap_eV": 5.98, "density_g_per_cm3": 3.55, "volume_Å3_per_atom": 12.66, "magnetic_order": "none", "dimensions_of_bonding": 3, "is_polar": true, "nearest_neighbours_Å": {"P–O": 1.54, "Li–O": 1.87, "Sr–O": 2.54}, "neighbours": {"Li": "4 O (1 at 1.87, 1 at 1.93 and 2 at 1.96 Å) [LiO₄, with angles of 95 to 129°]", "Sr": "8 O at 2.54 to 2.99 Å [1 more O at 3.58 Å]", "P": "4 O (2 at 1.54 and 2 at 1.55 Å)", "O1, O3 and O4": "1 P at 1.54 to 1.55 Å, 1 Li at 1.87 to 1.96 Å and 2 Sr at 2.54 to 2.78 Å", "O2": "1 P at 1.54 Å, 1 Li at 1.93 Å and 2 Sr at 2.55 and 2.99 Å"}, "shortest_distances_of_other_pairs_Å": {"Li–Sr": 3.0, "Sr–P": 3.25}, "lowest_mixture_of_other_formulas": [{"formula": "Sr3(PO4)2", "space_group": "R-3m", "share_of_atoms": 0.619, "formation_energy_eV_per_atom": -3.162, "structure_is_from": "the Materials Project"}, {"formula": "Li3PO4", "space_group": "Pmn2_1", "share_of_atoms": 0.381, "formation_energy_eV_per_atom": -2.588, "structure_is_from": "the Materials Project"}], "energy_above_that_mixture_meV_per_atom": 13}, "notes_on_the_results": {"notes": ["Through its 4 O, Li shares a face with 1 Sr, an edge with 1 Sr, and corners with 3 Sr and 4 P. Through its 8 O, Sr shares a face with 1 Li, edges with 1 Li, 2 Sr and 2 P, and corners with 3 Li, 4 Sr and 4 P. Through its 4 O, P shares edges with 2 Sr, and corners with 4 Li and 4 Sr.", "Another structure of this formula, one from the Materials Project in space group P6_3, lies 28 meV per atom above the crystal.", "No moments survive from a start with parallel spins.", "The band gap is indirect, from M to Γ. The least direct gap lies at Γ."]}, "run_times": {"relaxation_and_ground_state": ["The learned potential PET-MAD, first guess at the structure, which DFT may not use (42 atoms): 12 s on 4 vCPUs (Intel Xeon).", "r²SCAN single point, 2 runs (42 atoms): 16 s (25 k-points, spin-polarised) and 24 s (128 k-points) on 16 vCPUs (AMD EPYC).", "r²SCAN relaxation (42 atoms, 25 k-points, 4 steps): 12 s on 16 vCPUs (AMD EPYC).", "r²SCAN single point with band energies, 2 runs (42 atoms, 25 k-points): 25 s (bands at 24 k-points) and 29 s (bands at 36 k-points) on 16 vCPUs (AMD EPYC).", "Together these used 29 vCPU-minutes."]}}